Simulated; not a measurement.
{"formula": "Mn3(AsO4)2", "space_group": "P2_1/c", "property": "Bader charges", "method": {"name": "r²SCAN+U (U = 1.7 eV on Mn), with Bader's analysis of the density", "program": "our DFT code", "known_error": "In our tests on over 100 crystals, our DFT code's and VASP's mean charges of an element differed by 0.01 e in the median, and by about 0.3 e at most, in perchlorates, where our DFT code's match a calculation with all the electrons."}, "notes": ["A Bader charge is not an oxidation state: in a salt it's usually smaller, and in an alloy it also counts how the atoms share the space.", "Our own script averages the atoms' charges, and gives any maximum of the density on a bond between two like atoms of a non-metal or metalloid to those atoms.", "The remaining notes are on the crystal's structure and ground state.", "In our tests on oxides of divalent Mn or Ni, the gap in r²SCAN with a U was mostly too narrow, by up to 1.8 eV.", "r²SCAN+U can choose the wrong magnetic order, or give one to a crystal that really has none."], "caution": "The crystal's structure or ground state is in some doubt; see the notes after the results.", "values": {"mean_charges_e": {"Mn": 1.58, "As": 2.82, "O": -1.3}, "mean_basin_volumes_Å3": {"Mn": 11.1, "As": 7.6, "O": 15.2}}, "structure": {"cell": {"a": 5.458, "b": 6.85, "c": 10.127, "beta": 115.96}, "sites": [["Mn", "2a", 0, 0, 0], ["Mn", "4e", 0.2745, 0.1477, 0.3773], ["As", "4e", 0.3476, 0.6582, 0.3052], ["O", "4e", 0.1174, 0.6997, 0.1302], ["O", "4e", 0.232, 0.0322, 0.8688], ["O", "4e", 0.3383, 0.1188, 0.1862], ["O", "4e", 0.3782, 0.6528, 0.9187]], "relaxed_in": "r²SCAN+U (U = 1.7 eV on Mn)", "starting_structure": "a measured one from the Crystallography Open Database"}, "ground_state": {"method": "r²SCAN+U", "program": "our DFT code", "energy_above_hull_meV_per_atom": 0, "magnetic_order": "ferrimagnetic", "kind_of_order_is_decided_in_this_method": false}, "notes_on_the_results": {"notes": ["The remaining notes are on the crystal's structure and ground state.", "The magnetic order is undecided, since the lowest states are too close to rank with confidence.", "The gap depends on the order: in r²SCAN+U and on the same k-points, another state, with opposed spins and no net moment, has a gap that is 0.21 eV wider."]}, "run_times": {"this_property": ["Our DFT code, r²SCAN+U single point with Bader charges (26 atoms, 120 k-points, spin-polarised): 60 s on 16 vCPUs (AMD EPYC)."]}}